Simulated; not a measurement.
{"stack_from_the_bottom_up": "TaC(001) | W(110)", "subject": "The electrical resistance and the adhesion of a clean, sharp join of two conductors, as at the floor of a via in a chip's wiring.", "series": ["Sharp joins with TaC(001) (what changes is the other conductor, and with it the match of the lattices)", "Sharp joins with W(110) (what changes is the other conductor, and with it the match of the lattices)"], "method": {"structure": "Plane-wave PAW r²SCAN in our DFT code, at 0 K, with a smooth cutoff centred on 450 eV and no spin–orbit coupling. The slab has 84 atoms and 50 Å², with vacuum beyond it and a dipole correction. Its crystals share one plane lattice, at which each bulk was relaxed along the normal. Each lead's outer planes keep that bulk's spacing, and the upper ones move as one block. The rest was relaxed with 16 k-points in the plane and 0.2 eV of Gaussian smearing, without spin.", "search": "The learned potentials PET-MAD-XS and PET-MAD proposed forms, in 450 relaxations and short anneals. Those varied each crystal's translation and twin, and the number of each lead's atoms at its face (by whole formula units), which come from or go to its bulk. 2 of 2 independent searches ended within 0.01 J/m² of PET-MAD's lowest. r²SCAN relaxed 5 forms, and the lowest that kept both leads' crystals whole is given. The faces, their terminations and orientation, and the repeat were chosen, and not searched. The interfaces were kept sharp, so mixing and reaction weren't tried.", "resistance": "Landauer transmission at zero bias between two semi-infinite perfect crystals, from plane-wave PAW DFT in our DFT code, in r²SCAN, PBEsol, LAK (the meta-GGA of Lebeda, Aschebrock and Kümmel) and PBEsol+SOC (with spin–orbit coupling), all on one structure. The junction's potential comes from a slab of 169 atoms, with about 15 Å or more of each crystal, k-points that span 38 Å or more, a Gaussian smearing of 0.1 eV and no search for lower electronic states. Each crystal's potential comes from a bulk run of its own. The plane waves fade out smoothly around 390 eV in r²SCAN, 390 eV in PBEsol, 570 eV in LAK and 390 eV in PBEsol+SOC. The conductance per area, G, is averaged over the electrons' energies at 300 K, with the atoms at rest, and is summed over 112 inequivalent k-points in r²SCAN, on a fixed mesh of 22×10. With G₁ and G₂ the perfect crystals' ballistic conductances, the specific resistance is 1/G − (1/G₁ + 1/G₂)/2, a formula that takes the arriving electrons' directions to be randomised. 1 fΩ m² is 10⁻¹⁵ Ω m².", "adhesion": "The work of adhesion parts two materials. A bare lead is left with a perfect, pure face, for which any atoms come from or go to its bulk. Each half keeps the stack's plane lattice, and was shaken and relaxed by r²SCAN, with no search for reconstructions. The energies are single points with 32 k-points and 0.15 eV of smearing, extrapolated to none, each with a search for lower electronic states, which tries other magnetic orders in r²SCAN only. PBEsol and RPBE use r²SCAN's structures, scaled evenly to their own mean volume of the two leads."}, "checks_and_errors": {"resistance": "This method missed its lab check. On sharp joins of 27 pairs of elemental metals, the main method differed from the resistances measured in cold, mostly sputtered multilayers by a factor of 1.8 on average, with 16 too high, and several off by over threefold. A magnet counted by a quarter of the sum of its two spins' resistances. Without the 4 pairs that mix most in those samples the mean factor was 1.6. Where two pairs' measurements differ by over 75%, it ordered them rightly 83% of the time. Through a layer of h-BN it was many orders of magnitude under the one measurement, whose transferred sheet may not have been in clean contact. We found no usable measurement for a conducting liner, a residue or a compound's join. As a second code, SIESTA with TBtrans repeated 88 of our smaller junctions in PBEsol, on the same structures and by the same formula. Of those, 53 had a liner or residue, and 81 were drawn at random. It gave no result on 2 more. It hadn't finished 2 more. Our DFT code's whole resistance differed from SIESTA's by a median 1.9%, and by at most 17%.", "adhesion": "Works of adhesion missed our lab check, on 12 similar pairs, nearly all with Cu. Clean cells at 0 K differed from the measurements, most of which were made hot, by 99% of their size on average (10 too high).", "our_tests_of_these_stacks": "In 12 stacks, longer leads with refined k-points moved the resistance by under 4%, but by 9% through graphene. In eight, denser k-points moved the work by under 1%. Relaxing 4 Å more of each lead moved the work by up to 3%, and the resistance by up to 4% in six joins and by 5, 9 and 21% through three crystalline films. In 12 joins drawn at random, a search of twice the effort from another seed found a form over 0.01 J/m² lower once, by 0.02 J/m². Another orientation can change both values far more. ", "limits": "A real join is often rough, mixed or contaminated. A small repeat has no widely spaced misfit dislocations, and fixes the crystals' orientation and strain."}, "layers_in_r²SCAN": {"lower TaC": {"crystal": "rock salt", "surface_cells": 5, "principal_strains_in_the_plane_percent": [0.2, -0.3], "strain_along_the_normal_percent": 0.0}, "upper W": {"crystal": "bcc", "surface_cells": 7, "principal_strains_in_the_plane_percent": [0.3, -0.2], "strain_along_the_normal_percent": 0.0, "least_angle_between_its_closest_rows_of_metal_atoms_and_those_of_the_crystal_below_deg": 9}, "atoms_added_to_the_lower_and_the_upper_lead's_perfect_face": [0, -1]}, "resistance": {"by_method": {"r²SCAN": {"specific_resistance_fOhm_m2": 2.14, "conductance_per_fOhm_m2": 0.3025, "perfect_crystal's_ballistic_conductance_per_fOhm_m2": {"lower TaC": 0.92, "upper W": 0.803}, "percent_of_channels_reflected": {"lower TaC": 67.1, "upper W": 62.3}, "percent_that_must_reflect_for_want_of_a_channel_at_the_same_wavevector_of_this_cell": {"lower TaC": 28.0, "upper W": 18.0}, "change_in_the_resistance_on_every_other_k_point_percent": -1.3}, "PBEsol": {"specific_resistance_fOhm_m2": 1.97, "conductance_per_fOhm_m2": 0.3253, "perfect_crystal's_ballistic_conductance_per_fOhm_m2": {"lower TaC": 0.92, "upper W": 0.89}, "percent_of_channels_reflected": {"lower TaC": 64.7, "upper W": 63.5}, "percent_that_must_reflect_for_want_of_a_channel_at_the_same_wavevector_of_this_cell": {"lower TaC": 24.0, "upper W": 21.0}, "change_in_the_resistance_on_every_other_k_point_percent": -1.6}, "LAK": {"specific_resistance_fOhm_m2": 2.31, "conductance_per_fOhm_m2": 0.2802, "perfect_crystal's_ballistic_conductance_per_fOhm_m2": {"lower TaC": 0.927, "upper W": 0.699}, "percent_of_channels_reflected": {"lower TaC": 69.8, "upper W": 59.9}, "percent_that_must_reflect_for_want_of_a_channel_at_the_same_wavevector_of_this_cell": {"lower TaC": 33.0, "upper W": 11.0}, "change_in_the_resistance_on_every_other_k_point_percent": -0.4}, "PBEsol+SOC": {"specific_resistance_fOhm_m2": 2.14, "conductance_per_fOhm_m2": 0.2982, "perfect_crystal's_ballistic_conductance_per_fOhm_m2": {"lower TaC": 0.917, "upper W": 0.752}, "percent_of_channels_reflected": {"lower TaC": 67.5, "upper W": 60.3}, "percent_that_must_reflect_for_want_of_a_channel_at_the_same_wavevector_of_this_cell": {"lower TaC": 32.0, "upper W": 17.0}, "change_in_the_resistance_on_every_other_k_point_percent": 0.0}}, "range_across_methods_as_percent_of_their_mean": 16.1, "what_it_adds_to_a_via_of_10_by_10_nm_in_r²SCAN_ohm": 21.4, "specific_resistance_if_the_join_scattered_every_electron_at_random_from_r²SCAN's_leads_fOhm_m2": 1.17}, "adhesion": {"lower TaC | upper W": {"work_of_adhesion_J_m2": {"r²SCAN": 3.44, "PBEsol": 3.73, "RPBE": 2.9}, "work_functions_of_the_parted_faces_in_r²SCAN_eV": {"lower half": 3.55, "upper half": 4.84}}}, "with_copper_for_comparison": {"TaC(001) | Cu(111)": {"specific_resistance_fOhm_m2": {"r²SCAN": 1.37, "PBEsol": 1.37, "LAK": 1.36, "PBEsol+SOC": 1.38}, "work_of_adhesion_J_m2": {"r²SCAN": 1.91, "PBEsol": 2.16, "RPBE": 1.34}}, "Cu(111) | W(110)": {"specific_resistance_fOhm_m2": {"r²SCAN": 3.02, "PBEsol": 2.52, "LAK": 4.1, "PBEsol+SOC": 2.96}, "work_of_adhesion_J_m2": {"r²SCAN": 3.84, "PBEsol": 4.06, "RPBE": 3.1}}}, "bonds_and_charges_in_r²SCAN": {"lower TaC | upper W": {"spacing_of_the_two_first_layers_A": 2.17, "their_ranges_of_heights_A": [0.74, 0.35], "pairs_of_the_two_materials": {"C-W": {"shortest_A": 2.13, "within_2.65_A": {"per_nm2": 12.1, "mean_A": 2.19}}, "Ta-W": {"shortest_A": 2.65, "within_3.48_A": {"per_nm2": 40.2, "mean_A": 3.11}}}, "atoms_at_the_interface": {"lower TaC": {"C": {"atoms": 5, "mean_bader_charge_e": -1.94}, "Ta": {"atoms": 5, "mean_bader_charge_e": 1.75}}, "upper W": {"W": {"atoms": 6, "mean_bader_charge_e": 0.16}}}}, "the leads' deeper relaxed planes": {"lower TaC": {"C": {"atoms": 10, "mean_bader_charge_e": -1.99}, "Ta": {"atoms": 10, "mean_bader_charge_e": 1.99}}, "upper W": {"W": {"atoms": 14, "mean_bader_charge_e": 0.01}}}, "net_bader_charge_e_per_nm2": {"lower TaC": -2.1, "upper W": 2.1}}, "structure": {"about": "The relaxed slab. Its first 20 atoms and its next 14 are perfect crystal, which the lower and the upper lead continue.", "cell_A": [[4.4718, 0.0, 0.0], [-2.2359, 11.1231, 0.0], [0.0, 0.0, 34.0]], "atoms_A": [["C", 2.236, 0.0, 8.731], ["C", 0.0, 2.225, 8.731], ["C", 2.236, 4.449, 8.731], ["C", 0.0, 6.674, 8.731], ["C", 2.236, 8.898, 8.731], ["Ta", 0.0, 0.0, 8.731], ["Ta", 2.236, 2.225, 8.731], ["Ta", 0.0, 4.449, 8.731], ["Ta", 2.236, 6.674, 8.731], ["Ta", 0.0, 8.898, 8.731], ["C", 0.0, 0.0, 6.5], ["C", 2.236, 2.225, 6.5], ["C", 0.0, 4.449, 6.5], ["C", 2.236, 6.674, 6.5], ["C", 0.0, 8.898, 6.5], ["Ta", 2.236, 0.0, 6.5], ["Ta", 0.0, 2.225, 6.5], ["Ta", 2.236, 4.449, 6.5], ["Ta", 0.0, 6.674, 6.5], ["Ta", 2.236, 8.898, 6.5], ["W", 2.236, 4.766, 24.322], ["W", 0.0, 3.177, 24.322], ["W", 2.236, 1.588, 24.322], ["W", 0.0, -0.001, 24.322], ["W", 0.0, 9.533, 24.322], ["W", 2.236, 7.944, 24.322], ["W", 0.0, 6.355, 24.322], ["W", 2.236, 6.355, 26.563], ["W", 0.0, 4.766, 26.563], ["W", 2.236, 3.177, 26.563], ["W", 0.0, 1.588, 26.563], ["W", 2.236, -0.001, 26.563], ["W", 2.236, 9.533, 26.563], ["W", 0.0, 7.944, 26.563], ["C", 0.0, 0.0, 16.001], ["C", 2.235, 2.284, 15.445], ["C", 0.0, 4.473, 15.338], ["C", 2.236, 6.65, 15.338], ["C", 0.0, 8.839, 15.445], ["Ta", 2.236, 0.0, 15.566], ["Ta", 0.0, 2.3, 15.344], ["Ta", 2.236, 4.482, 15.265], ["Ta", 0.0, 6.641, 15.265], ["Ta", 2.236, 8.823, 15.344], ["C", 2.236, 0.0, 13.312], ["C", 0.0, 2.213, 13.174], ["C", 2.236, 4.441, 13.112], ["C", 0.0, 6.682, 13.112], ["C", 2.236, 8.91, 13.174], ["Ta", 0.0, 0.0, 13.29], ["Ta", 2.236, 2.193, 13.236], ["Ta", 0.0, 4.436, 13.142], ["Ta", 2.236, 6.687, 13.142], ["Ta", 0.0, 8.93, 13.236], ["C", 0.0, 0.0, 11.017], ["C", 2.235, 2.215, 10.98], ["C", 0.0, 4.443, 10.94], ["C", 2.236, 6.68, 10.94], ["C", 0.0, 8.908, 10.98], ["Ta", 2.236, 0.0, 10.953], ["Ta", 0.0, 2.203, 10.946], ["Ta", 2.236, 4.435, 10.919], ["Ta", 0.0, 6.688, 10.919], ["Ta", 2.236, 8.92, 10.946], ["W", 2.235, 9.777, 17.811], ["W", 0.001, 8.236, 17.552], ["W", 2.236, 6.434, 17.462], ["W", -0.001, 4.689, 17.462], ["W", 2.235, 2.887, 17.552], ["W", 0.0, 1.346, 17.811], ["W", 2.235, 1.581, 19.885], ["W", 0.0, 0.0, 20.001], ["W", 0.001, 9.541, 19.885], ["W", 2.235, 7.94, 19.833], ["W", 0.003, 6.363, 19.745], ["W", 2.233, 4.758, 19.745], ["W", 0.001, 3.182, 19.833], ["W", 2.237, 3.19, 22.06], ["W", 0.0, 1.613, 22.124], ["W", 2.236, -0.001, 22.114], ["W", 2.235, 9.509, 22.124], ["W", -0.001, 7.931, 22.06], ["W", 2.236, 6.346, 22.039], ["W", 0.0, 4.775, 22.039]]}, "run_times": ["r²SCAN relaxation of a bulk crystal, in our DFT code (2 atoms): 11 s on 16 vCPUs (Intel Xeon).", "r²SCAN relaxation of a bulk crystal, in our DFT code (1 atoms): 5 s on 8 vCPUs (AMD EPYC).", "r²SCAN relaxation of the bulk crystals on their common plane lattice, in our DFT code (2 atoms): 16 s on 16 vCPUs (AMD EPYC).", "search for the stack's forms with the learned potentials PET-MAD-XS and PET-MAD, 2 runs (84 atoms): 363 to 378 s each on 16 vCPUs (Intel Xeon).", "r²SCAN relaxation of the stack, in our DFT code, 5 runs (83 to 85 atoms): 383 to 1,020 s each on 16 vCPUs (AMD EPYC, Intel Xeon, Intel Xeon Platinum 8488C).", "r²SCAN single point of a strained bulk crystal, in our DFT code (1 atoms): 78 s on 16 vCPUs (Intel Xeon).", "r²SCAN relaxation of the stack, in our DFT code, which ended unfinished (85 atoms): 8,070 s on 16 vCPUs (Intel Xeon Platinum 8259CL).", "r²SCAN single point, in our DFT code, 3 runs (35 to 84 atoms): 546 to 2,637 s each on 16 vCPUs (Intel Xeon).", "r²SCAN relaxation of one of the parted halves, in our DFT code, 2 runs (35 to 50 atoms): 100 to 154 s each on 16 vCPUs (AMD EPYC, Intel Xeon).", "PBEsol relaxation of a bulk crystal, in our DFT code (2 atoms): 18 s on 16 vCPUs (Intel Xeon).", "PBEsol relaxation of a bulk crystal, in our DFT code (1 atoms): 4 s on 8 vCPUs (AMD EPYC).", "PBEsol single point, in our DFT code, 3 runs (35 to 84 atoms): 261 to 1,913 s each on 16 vCPUs (AMD EPYC, Intel Xeon).", "RPBE relaxation of a bulk crystal, in our DFT code (2 atoms): 14 s on 16 vCPUs (Intel Xeon).", "RPBE relaxation of a bulk crystal, in our DFT code (1 atoms): 5 s on 8 vCPUs (AMD EPYC).", "RPBE single point, in our DFT code, 3 runs (35 to 84 atoms): 340 to 2,676 s each on 16 vCPUs (Intel Xeon).", "PBEsol single point of a strained bulk crystal, in our DFT code (1 atoms): 69 s on 16 vCPUs (Intel Xeon).", "RPBE single point of a strained bulk crystal, in our DFT code (1 atoms): 23 s on 16 vCPUs (AMD EPYC).", "r²SCAN transmission in our DFT code (169 atoms): 77 s on one H100.", "PBEsol transmission in our DFT code (169 atoms): 66 s on one H100.", "LAK transmission in our DFT code (169 atoms): 153 s on one H100.", "PBEsol+SOC transmission in our DFT code (169 atoms): 324 s on one H100."]}